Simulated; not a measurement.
{"formula": "NiAu5In4", "space_group": "C2/m", "property": "Mössbauer parameters", "of": {"nucleus": "197Au"}, "method": {"name": "r²SCAN", "program": "dft", "known_error": "Those of linear gold(I) were 11 to 38% too small, and those of square-planar gold(III) up to 1.9 mm/s off, most of all where the measured one is near zero."}, "notes": ["Spin–orbit coupling is left out, which can move the gradients at and beside Au and In. In our tests it moved some heavy elements' by next to nothing, and Bi's in Bi₂Se₃ by over half.", "The line was fitted to shifts from −1.47 to +2.45 mm/s, so one outside that range may be further off."], "structure": {"cell": {"a": 18.812, "b": 4.049, "c": 5.429, "beta": 99.03}, "sites": [["Ni", "2a", 0, 0, 0], ["Au", "2c", 0, 0, 0.5], ["Au", "4i", 0.2887, 0, 0.8843], ["Au", "4i", 0.3048, 0, 0.3913], ["In", "4i", 0.1267, 0, 0.2926], ["In", "4i", 0.4319, 0, 0.1742]], "relaxed_in": "r²SCAN", "starting_structure": "a calculated one from the Alexandria database"}, "values": {"sites": {"Au1": {"isomer_shift_mm_per_s": null, "quadrupole_splitting_mm_per_s": -3.39, "Vzz_1e21_V_per_m2": -31.3, "asymmetry": 0.37, "Vzz_axis": "along c (towards a neighbouring Ni)"}, "Au2": {"isomer_shift_mm_per_s": null, "quadrupole_splitting_mm_per_s": -2.05, "Vzz_1e21_V_per_m2": -19.2, "asymmetry": 0.2, "Vzz_axis": "towards a neighbouring Au"}, "Au3": {"isomer_shift_mm_per_s": null, "quadrupole_splitting_mm_per_s": -2.54, "Vzz_1e21_V_per_m2": -23.9, "asymmetry": 0.07, "Vzz_axis": "towards a neighbouring Au"}}}, "ground_state": {"method": "r²SCAN", "program": "dft", "energy_above_hull_meV_per_atom": 24, "magnetic_order": "none"}, "notes_on_the_results": {"notes": ["The parameters are for atoms at rest. Velocities are for the γ ray of 77.3 keV. The splitting has the sign of eQVzz, for the ground level's tabulated quadrupole moment Q of +547 mb (Stone, IAEA, INDC(NDS)-0833, 2021). A site's number counts its element's sites in the structure's order.", "At Au1 the isomer shift comes out as +3.64 mm/s.", "At Au2 the isomer shift comes out as +2.16 mm/s.", "At Au3 the isomer shift comes out as +2.42 mm/s.", "By Löwdin's projections in the DFT code, Au1's d orbitals hold 9.63 electrons, and dxy + dx²−y² − (dxz + dyz)/2 − dz² is +0.05, with z along the axis of Vzz; Au2's d orbitals hold 9.69 electrons, and dxy + dx²−y² − (dxz + dyz)/2 − dz² is +0.02, with z along the axis of Vzz; Au3's d orbitals hold 9.69 electrons, and dxy + dx²−y² − (dxz + dyz)/2 − dz² is +0.03, with z along the axis of Vzz. These counts move charge from anions to cations, so they compare only between sites with like neighbours, and to about 0.03 electron. A positive imbalance makes Vzz more positive, but uneven p orbitals, which aren't counted, often outweigh it.", "The isomer shift is against a source in Pt, from the density at the nucleus by a straight line that is fitted to the measured shifts of 12 sites. It misses those by nearly a fifth of their range, so the shift isn't given as a value."]}, "run_times": {"this_property": ["r²SCAN single point with electric field gradients (10 atoms, 1,920 k-points): 1.7 min on 16 vCPUs (Intel Xeon).", "r²SCAN single point with electric field gradients on a coarser k-mesh as a check (10 atoms, 1,024 k-points): 53 s on 16 vCPUs (Intel Xeon).", "r²SCAN single point (10 atoms, 480 k-points): 24 s on 16 vCPUs (AMD EPYC).", "Together these used 48 vCPU-minutes."]}}